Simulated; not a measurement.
{"formula": "K3Mg2PaO6", "space_group": "C2/m", "property": "band gap", "method": {"name": "HSE06, without phonons or spin–orbit coupling, but for the values that name the coupling", "program": "dft", "known_error": "In our three tests on gaps that end in an empty f level, HSE06 without spin–orbit coupling lay 0 to 1.1 eV above the measured optical gap."}, "notes": ["The change that spin–orbit coupling makes to the gap is from HSE06 made self-consistent with it.", "Coordinates of k are in the reciprocal axes of the conventional cell.", "The remaining notes are on the crystal's structure and ground state.", "Few compounds of Pa have been made, so a missing competing phase is likelier than usual."], "values": {"band_gap_eV": 5.26, "gap_type": "indirect", "valence_top_at": "zone-boundary point k = (0, 1, 0)", "conduction_bottom_at": "zone-boundary point k = (0, 1, 0.5)", "least_direct_gap_eV": 5.38, "least_direct_gap_at": "zone-boundary point k = (0.5, 0.5, 0)", "band_gap_with_spin_orbit_eV": 5.07, "least_direct_gap_with_spin_orbit_eV": 5.19}, "structure": {"cell": {"a": 5.656, "b": 9.821, "c": 6.419, "beta": 106.8}, "sites": [["K", "2a", 0, 0, 0], ["K", "4g", 0, 0.3245, 0], ["Mg", "4h", 0, 0.1666, 0.5], ["Pa", "2d", 0, 0.5, 0.5], ["O", "4i", 0.2276, 0, 0.6836], ["O", "8j", 0.2274, 0.3334, 0.6808]], "relaxed_in": "r²SCAN", "starting_structure": "a guess, made by putting other elements into a structure that a learned potential had relaxed, and scaling its cell"}, "ground_state": {"method": "r²SCAN", "program": "dft", "energy_above_hull_meV_per_atom": 86, "band_gap_eV": 3.69, "band_gap_with_spin_orbit_eV": 3.49, "magnetic_order": "none"}, "run_times": {"this_property": ["HSE06 single point with band energies, 2 runs (12 atoms): 42 s (30 k-points, bands at 6 k-points) and 42 s (3×3×3 k-mesh, bands at 3 k-points) on 16 vCPUs (Intel Xeon).", "HSE06+SOC single point with band energies (12 atoms, 3×3×3 k-mesh, bands at 3 k-points): 74 s on 16 vCPUs (AMD EPYC).", "Together these used 42 vCPU-minutes."]}}